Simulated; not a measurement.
{"formula": "Hg3RuF6", "space_group": "P-31m", "property": "band gap", "method": {"name": "HSE06, without phonons or spin–orbit coupling", "program": "dft", "known_error": "In our tests HSE06 left no gap in two magnets that are measured to have one of about 1 eV or more."}, "notes": ["The calculation keeps the crystal's symmetry, so it could miss a gap that needs orbitals or charges to order, or atoms to pair.", "Spin–orbit coupling, which is left out, can open a gap in a partly filled 4d or 5d shell.", "The remaining notes are on the crystal's structure and ground state.", "Without a U, r²SCAN can turn an insulating oxide or halide with moments into a metal.", "The magnetic orders were compared without spin–orbit coupling, which is strong on Ru, and can change which is lowest.", "r²SCAN can give a metal moments that are too large, or that the real one lacks, and can choose the wrong order."], "caution": "The crystal's structure or ground state is in some doubt; see the notes after the results.", "values": {"band_gap_eV": 0.0}, "structure": {"cell": {"a": 5.101, "c": 7.287}, "sites": [["Hg", "1a", 0, 0, 0], ["Hg", "2c", "1/3", "2/3", 0], ["Ru", "1b", 0, 0, 0.5], ["F", "6k", 0.2954, 0, 0.3463]], "relaxed_in": "r²SCAN", "starting_structure": "a calculated one from the Alexandria database"}, "ground_state": {"method": "r²SCAN", "program": "dft", "energy_above_hull_meV_per_atom": 39, "band_gap_eV": 0.0, "band_gap_with_spin_orbit_eV": 0.0, "magnetic_order": "antiferromagnetic", "kind_of_order_is_decided_in_this_method": false}, "notes_on_the_results": {"notes": ["The remaining notes are on the crystal's structure and ground state.", "The magnetic order is undecided, since the lowest states are too close to rank with confidence."]}, "run_times": {"this_property": ["HSE06 single point with band energies (20 atoms, 54 k-points, bands at 8 k-points, spin-polarised): 2.6 min on 16 vCPUs (AMD EPYC).", "HSE06 single point with band energies (20 atoms, 54 k-points, bands at 8 k-points, spin-polarised): 2.5 min on 32 vCPUs (Intel Xeon).", "PBEsol+U single point, 6 runs (20 atoms, 9 k-points, spin-polarised): 9 to 31 s each on 4 vCPUs (Intel Xeon), summing to 2.2 min.", "PBEsol+U search for the lowest filling of the orbitals (20 atoms, 9 k-points, spin-polarised, light settings): 5.0 min on 4 vCPUs (Intel Xeon).", "Together these used 2.5 vCPU-hours."]}}